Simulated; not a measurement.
{"formula": "Ca5Si2O8(CO3)", "space_group": "P2_1/c", "property": "surface energy and band edges", "of": {"face": "(0 1 0)", "termination": "half a plane of Ca4O2, with CaO2 at 0.43 Å, CaO4 at 1.05 Å, O2C at 1.28 Å, SiO at 1.45 Å, Ca2Si2O2 at 1.65 Å, SiO at 1.84 Å, O2C at 2.01 Å, CaO4 at 2.24 Å, CaO2 at 2.86 Å, Ca4O2 at 3.32 Å and CaO2 at 3.78 Å beneath it as cut"}, "method": {"name": "r²SCAN on a slab, with HSE06 for the band edges that are marked so", "program": "dft", "known_error": "In our tests on ten faces, ionisation energies were on average 0.4 eV off in HSE06 and 0.8 in r²SCAN, and up to 1.1 and 1.7 too low (MgO), and seven faces' affinities 0.3 and 0.4 eV off on average, and up to 0.9 and 1.2; the surface energy is untested."}, "notes": ["The band edges are the crystal's own, and leave out the face's states in the gap.", "The cut leaves half of one plane on each side, and a face that ends in a whole plane can have very different values.", "The slab is bare and stoichiometric. A learned potential (PET-OMat) chose its cut and starting positions, from which r²SCAN relaxed it, with its middle held. A reconstruction may have been missed.", "The remaining notes are on the crystal's structure and ground state.", "The gap in r²SCAN is typically 20 to 30% too narrow, by our tests."], "caution": "Some of these results are doubtful; see the notes after them.", "values": {"surface_energy_J_per_m2": 0.81, "ionisation_energy_eV": 5.07, "electron_affinity_eV": -0.26, "ionisation_energy_hse06_eV": 5.83, "electron_affinity_hse06_eV": -0.56, "gap_at_face_eV": 4.13, "filled_surface_states_above_valence_top_eV": 0.15, "empty_surface_states_below_conduction_bottom_eV": 1.05, "tensile_surface_stress_averaged_over_directions_N_per_m": 0.3, "outer_atoms_move_out_from_slab_middle_A": {"Ca": -0.23, "O": 0.02}}, "structure": {"cell": {"a": 14.145, "b": 6.687, "c": 10.456, "beta": 101.35}, "sites": [["Ca", "4e", 0.0445, 0.0608, 0.2602], ["Ca", "4e", 0.111, 0.7418, 0.0323], ["Ca", "4e", 0.3262, 0.0082, 0.1333], ["Ca", "4e", 0.3308, 0.0086, 0.5458], ["Ca", "4e", 0.4264, 0.6599, 0.3595], ["Si", "4e", 0.1044, 0.2497, 0.0266], ["Si", "4e", 0.4434, 0.223, 0.3666], ["C", "4e", 0.2196, 0.6994, 0.3114], ["O", "4e", 0.0305, 0.1617, 0.8991], ["O", "4e", 0.0337, 0.1523, 0.6162], ["O", "4e", 0.1288, 0.7181, 0.2924], ["O", "4e", 0.1653, 0.0686, 0.1095], ["O", "4e", 0.17, 0.0766, 0.4769], ["O", "4e", 0.2638, 0.6974, 0.2141], ["O", "4e", 0.2703, 0.688, 0.4289], ["O", "4e", 0.3887, 0.1667, 0.7349], ["O", "4e", 0.4031, 0.505, 0.8607], ["O", "4e", 0.418, 0.1641, 0.9948], ["O", "4e", 0.4406, 0.7415, 0.1265]], "relaxed_in": "r²SCAN", "starting_structure": "a measured one from the Crystallography Open Database", "slab": {"atoms": 228, "thickness_A": 20.1, "surface_cell": {"a": 10.46, "b": 14.15, "gamma": 101.3}}}, "ground_state": {"method": "r²SCAN", "program": "dft", "energy_above_hull_meV_per_atom": 0, "magnetic_order": "none"}, "notes_on_the_results": {"notes": ["The lowest of the face's empty states lies only 0.79 eV under the vacuum level, and so may reach well outside the face.", "The cut breaks 19.3 Ca–O (2.27 to 2.60 Å) bonds per nm², besides 1.4 Ca–O (3.05 Å) contacts, for the two new faces together."]}, "run_times": {"this_property": ["The learned potential PET-OMat, first guess at the structure, which DFT may not use (76 atoms): 20 s on 4 vCPUs (AMD EPYC).", "The learned potential PET-OMat, screening and relaxations of candidate slabs, 5 runs: from 14 s (at most 128 atoms) to 28 min (at most 200 atoms, 10 faces) on 16 vCPUs, summing to 47 min.", "r²SCAN relaxation in a fixed cell, 8 runs (cell with vacuum): from 1.9 min (76 atoms, 6 k-points, 13 steps) to 5.0 min (228 atoms, 6 k-points, 7 steps) on 16 vCPUs (Intel Xeon), summing to 25 min.", "r²SCAN single point, 17 runs: from 18 s (76 atoms, 12 k-points) to 4.9 min (228 atoms, 4 k-points, cell with vacuum) on 16 vCPUs (Intel Xeon), summing to 24 min.", "r²SCAN single point with band energies, 6 runs: from 14 s (76 atoms, 12 k-points, bands at 1 k-point) to 14 min (228 atoms, 6 k-points, bands at 14 k-points, cell with vacuum) on 16 vCPUs (Intel Xeon), summing to 34 min.", "HSE06 single point with band energies (76 atoms, 9 k-points, bands at 1 k-point): 59 s on 32 vCPUs (Intel Xeon).", "HSE06 single point, 4 runs (cell with vacuum): from 94 s (76 atoms, 4 k-points) to 5.7 min (152 atoms, 2 k-points) on 16 vCPUs (Intel Xeon), summing to 15 min.", "Together these used 39 vCPU-hours.", "These runs were for 4 cuts of its faces together."]}}